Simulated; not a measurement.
{"material": "amorphous Al₂Ca₂O₅ on Si", "family": "amorphous insulators on silicon, germanium and other cubic channels", "design": {"channel": "Si", "host": "Al", "guest": "Ca", "share": 0.5, "nitrogen": 0}, "what": "one periodic stack of amorphous Al₂Ca₂O₅ and Si(001), with two interfaces", "formula": "Al28Ca28O86Si88", "method": "A stack is periodic, with two abrupt interfaces on Si(001), and has no native oxide, interlayer, hydrogen or fixed charge. The insulator has just enough extra anions to take the electrons of the faces' cut bonds. The insulator was melted and quenched between the faces by the learned potential PET-MAD, with every mass set to 25 u, under restraints that keep the channel whole, its back bonds free of anions, the anions apart and the film unpolarised. Then r²SCAN relaxed it for up to about eight steps at one k-point, with the channel's inner planes held, and lined up the two sides by the potentials at their atoms. The insulator's edges are medians over 6 cells of the glass alone, which PET-MAD quenched and r²SCAN relaxed. They are from PBE0 with 1/ε∞ of exact exchange, in one snapshot of PET-MAD's zero-point and 300 K vibrations. The channel's edges are HSE06's at r²SCAN's lattice, with the valence edge raised as spin–orbit coupling raises r²SCAN's. The code is our DFT code, but for the channel's lattice and spin–orbit shift and the glass's ε∞, which are VASP's.", "check_against_measurements": {"summary": "This method failed its check, against internal photoemission from one group on 12 channels and photoemission from seven groups on silicon. Between channels, a change in the insulator's conduction edge over the channel's valence edge was 0.68 eV off (root mean square), where 0.5 was allowed and predicting no change gives 0.70. A change of insulator was 0.69 eV off for electrons, against 0.64, and 0.87 for holes, against 0.92. Without silica, both were about twice as far off as predicting no change. Against internal photoemission, the conduction edges of insulators other than silica lay 0.5 eV too low on silicon, on average, and 0.5 eV too high on germanium. Barriers for holes were 0.7 eV too high on average, and Al₂O₃'s and HfO₂'s on silicon 0.9 to 2.3 eV too high. Nine of the alloy channels weren't compared, SiGe among them. The channel's gap, which the barrier for electrons subtracts, is unchecked, as are the density, the permittivity and the bonds.", "properties": {}}, "caveats": ["The potential feels no long-range field, and it sets where the ions near the interface end up, and so the interface's dipole. Melting eight pairs again in r²SCAN moved their mean barriers by up to 0.7 eV, and the standard errors leave that out.", "A stack has a gap if r²SCAN gives it over 0.3 eV at its one k-point. The others are averaged in, and the mean is unsound if they are the majority.", "By our own rule, a cell is partly crystallised if its cations' strongest Bragg peak is over half a perfect crystal's. Glassy ones have 0.15 to 0.4 of it, and some lie between.", "The hybrid's gaps of these glasses can miss those of real films by about 2 eV either way. Silica's is 9.9 eV against a measured 8.9 (Afanas'ev and Stesmans, 2000)."], "against_photoemission": "This very pair wasn't compared. In the check's Al₂O₃ on Si, the insulator's conduction edge over the channel's valence edge is 1.37 eV below the median of 4 series of measurements (whose values span 0.6 eV), and the barrier for holes is 1.87 eV above the median of 6 series of measurements (whose values span 1.0 eV). In the check's Al₂Hf₂O₇ on Si, the insulator's conduction edge over the channel's valence edge is 0.76 eV below one group's measured value, and the barrier for holes is 1.77 eV above one group's measured value. In the check's AlLaO₃ on Si, the insulator's conduction edge over the channel's valence edge is within 0.1 eV of one group's measured value, and the barrier for holes is 0.36 eV above what follows from that group's gap of the insulator. This design may miss by another amount.", "this_stack": {"electron_barrier_ev": 2.138, "hole_barrier_ev": 3.094, "r2scan_gap_at_one_k_point_ev": 1.232}, "mean_of_all_stacks": {"electron_barrier_ev": 1.663, "hole_barrier_ev": 3.57, "percent_with_a_gap": 100.0}, "partly_crystallised": false, "strongest_bragg_peak_of_the_cations": 0.153, "mean_atom_of_the_channel_faces": {"bonds_to_insulator_anions": 2.062, "bonds_to_insulator_cations": 0.0, "bonds_along_the_face": 0.0, "share_with_under_four_bonds": 0.0}, "largest_force_left_ev_angstrom": 0.022, "quench_ps": 14.4, "structure_from_learned_potential": {"lattice_angstrom": [[10.88, 0.0, 0.0], [0.0, 10.88, 0.0], [0.0, 0.0, 32.259]], "sites_fractional": [["Si", 0.0255, 0.0151, 0.4216], ["Si", 0.2249, 0.2301, 0.423], ["Si", 0.974, 0.4691, 0.4177], ["Si", 0.2707, 0.7641, 0.4181], ["Si", 0.4657, 0.9852, 0.4225], ["Si", 0.7568, 0.2698, 0.4241], ["Si", 0.5271, 0.526, 0.4204], ["Si", 0.7275, 0.7462, 0.4278], ["Si", 0.1221, 0.3685, 0.3783], ["Si", 0.3676, 0.1273, 0.379], ["Si", 0.1282, 0.876, 0.3777], ["Si", 0.3826, 0.627, 0.378], ["Si", 0.6258, 0.3775, 0.3787], ["Si", 0.8717, 0.1236, 0.3838], ["Si", 0.6192, 0.8797, 0.383], ["Si", 0.8717, 0.6331, 0.3826], ["Si", 0.9945, 0.2447, 0.3374], ["Si", 0.2504, 0.0011, 0.3357], ["Si", 0.9991, 0.7501, 0.3379], ["Si", 0.2506, 0.4991, 0.3382], ["Si", 0.4984, 0.2509, 0.3378], ["Si", 0.7495, 0.9999, 0.3398], ["Si", 0.5042, 0.7538, 0.3369], ["Si", 0.7519, 0.5037, 0.3377], ["Si", 0.125, 0.125, 0.2951], ["Si", 0.375, 0.375, 0.2951], ["Si", 0.125, 0.625, 0.2951], ["Si", 0.375, 0.875, 0.2951], ["Si", 0.625, 0.125, 0.2951], ["Si", 0.875, 0.375, 0.2951], ["Si", 0.625, 0.625, 0.2951], ["Si", 0.875, 0.875, 0.2951], ["Si", 0.0, 0.0, 0.2529], ["Si", 0.25, 0.25, 0.2529], ["Si", 0.0, 0.5, 0.2529], ["Si", 0.25, 0.75, 0.2529], ["Si", 0.5, 0.0, 0.2529], ["Si", 0.75, 0.25, 0.2529], ["Si", 0.5, 0.5, 0.2529], ["Si", 0.75, 0.75, 0.2529], ["Si", 0.125, 0.375, 0.2108], ["Si", 0.375, 0.125, 0.2108], ["Si", 0.125, 0.875, 0.2108], ["Si", 0.375, 0.625, 0.2108], ["Si", 0.625, 0.375, 0.2108], ["Si", 0.875, 0.125, 0.2108], ["Si", 0.625, 0.875, 0.2108], ["Si", 0.875, 0.625, 0.2108], ["Si", 0.0, 0.25, 0.1686], ["Si", 0.25, 0.0, 0.1686], ["Si", 0.0, 0.75, 0.1686], ["Si", 0.25, 0.5, 0.1686], ["Si", 0.5, 0.25, 0.1686], ["Si", 0.75, 0.0, 0.1686], ["Si", 0.5, 0.75, 0.1686], ["Si", 0.75, 0.5, 0.1686], ["Si", 0.125, 0.125, 0.1265], ["Si", 0.375, 0.375, 0.1265], ["Si", 0.125, 0.625, 0.1265], ["Si", 0.375, 0.875, 0.1265], ["Si", 0.625, 0.125, 0.1265], ["Si", 0.875, 0.375, 0.1265], ["Si", 0.625, 0.625, 0.1265], ["Si", 0.875, 0.875, 0.1265], ["Si", 0.0022, 0.0002, 0.0858], ["Si", 0.2528, 0.2449, 0.0817], ["Si", 0.0034, 0.5008, 0.0833], ["Si", 0.2537, 0.7444, 0.084], ["Si", 0.4983, 0.003, 0.0819], ["Si", 0.746, 0.2525, 0.0852], ["Si", 0.495, 0.5067, 0.0839], ["Si", 0.7462, 0.7511, 0.0824], ["Si", 0.1315, 0.3766, 0.0404], ["Si", 0.3788, 0.123, 0.0349], ["Si", 0.1271, 0.874, 0.0448], ["Si", 0.3859, 0.6371, 0.0386], ["Si", 0.6228, 0.3814, 0.0435], ["Si", 0.875, 0.1268, 0.0458], ["Si", 0.6178, 0.8758, 0.0383], ["Si", 0.879, 0.6294, 0.041], ["Si", 0.979, 0.2665, 0.0035], ["Si", 0.2646, 0.9668, 0.9977], ["Si", 0.9799, 0.7812, 0.001], ["Si", 0.2752, 0.4896, 0.9988], ["Si", 0.4874, 0.2836, 0.9972], ["Si", 0.7647, 0.9939, 0.0023], ["Si", 0.4968, 0.7928, 0.9826], ["Si", 0.7724, 0.482, 0.0031], ["O", 0.3873, 0.7985, 0.8104], ["O", 0.7566, 0.5641, 0.6341], ["O", 0.9093, 0.1012, 0.6683], ["O", 0.1874, 0.0041, 0.9564], ["O", 0.3225, 0.3717, 0.5875], ["Ca", 0.0509, 0.3536, 0.7818], ["O", 0.2489, 0.655, 0.6087], ["O", 0.7392, 0.5108, 0.9548], ["O", 0.3887, 0.5487, 0.6977], ["O", 0.9634, 0.2608, 0.5136], ["O", 0.1229, 0.1754, 0.7448], ["Ca", 0.4717, 0.9761, 0.6138], ["Ca", 0.2886, 0.7841, 0.6694], ["O", 0.4017, 0.8849, 0.7159], ["O", 0.056, 0.9378, 0.733], ["Ca", 0.1228, 0.8223, 0.5753], ["O", 0.3886, 0.2448, 0.7275], ["Al", 0.7572, 0.3453, 0.7296], ["Ca", 0.7878, 0.543, 0.8139], ["Ca", 0.2681, 0.5016, 0.4867], ["O", 0.7458, 0.0557, 0.9543], ["O", 0.5276, 0.1417, 0.7923], ["O", 0.1576, 0.8808, 0.8024], ["O", 0.1727, 0.6914, 0.8631], ["Ca", 0.5597, 0.6342, 0.6644], ["Ca", 0.661, 0.2587, 0.834], ["Ca", 0.1458, 0.3322, 0.918], ["Al", 0.8133, 0.8223, 0.8649], ["O", 0.9842, 0.08, 0.8015], ["O", 0.2223, 0.9711, 0.6236], ["O", 0.6772, 0.9265, 0.7658], ["O", 0.4753, 0.4685, 0.4633], ["Al", 0.3346, 0.399, 0.8372], ["Al", 0.7539, 0.1477, 0.6623], ["O", 0.5615, 0.1122, 0.8864], ["O", 0.3632, 0.8747, 0.4355], ["O", 0.2829, 0.2942, 0.4633], ["Ca", 0.793, 0.2692, 0.9276], ["O", 0.1241, 0.4493, 0.5346], ["Ca", 0.3735, 0.3638, 0.658], ["Ca", 0.0247, 0.7471, 0.7714], ["Al", 0.4794, 0.6593, 0.8179], ["O", 0.6649, 0.8919, 0.8752], ["O", 0.8374, 0.478, 0.5279], ["O", 0.7664, 0.7024, 0.9008], ["O", 0.2182, 0.5255, 0.9544], ["O", 0.7051, 0.3813, 0.7798], ["O", 0.6333, 0.6279, 0.4399], ["O", 0.9836, 0.9348, 0.4617], ["Al", 0.2271, 0.2738, 0.7215], ["O", 0.6524, 0.4315, 0.6974], ["Al", 0.0201, 0.1279, 0.5374], ["Al", 0.3103, 0.8562, 0.7613], ["Ca", 0.4837, 0.2497, 0.4854], ["O", 0.0023, 0.5459, 0.8087], ["O", 0.8723, 0.8898, 0.9922], ["Al", 0.3764, 0.1711, 0.7785], ["O", 0.4655, 0.7664, 0.6218], ["O", 0.7306, 0.188, 0.7168], ["Al", 0.6891, 0.4192, 0.6434], ["O", 0.8312, 0.1781, 0.868], ["Ca", 0.8699, 0.6272, 0.5781], ["Al", 0.6395, 0.0035, 0.9157], ["Ca", 0.1071, 0.0515, 0.6781], ["O", 0.0277, 0.5038, 0.464], ["O", 0.3192, 0.803, 0.5457], ["Ca", 0.9833, 0.996, 0.9401], ["Al", 0.4595, 0.2231, 0.9054], ["Al", 0.2414, 0.5689, 0.7217], ["O", 0.488, 0.0482, 0.4668], ["O", 0.9166, 0.934, 0.8776], ["O", 0.7698, 0.285, 0.6309], ["O", 0.8306, 0.7218, 0.7339], ["O", 0.8763, 0.0436, 0.5336], ["Al", 0.1629, 0.3671, 0.5799], ["Al", 0.8831, 0.9064, 0.5051], ["Ca", 0.2177, 0.7244, 0.9315], ["Al", 0.2446, 0.8211, 0.8424], ["O", 0.0027, 0.7006, 0.6202], ["O", 0.5613, 0.8859, 0.9431], ["Al", 0.0827, 0.5564, 0.8563], ["O", 0.622, 0.0584, 0.6529], ["O", 0.1911, 0.4349, 0.8598], ["Ca", 0.3282, 0.9623, 0.5073], ["Al", 0.9809, 0.4196, 0.5107], ["O", 0.8247, 0.7608, 0.8158], ["Al", 0.8212, 0.5488, 0.9082], ["O", 0.5501, 0.2689, 0.9504], ["O", 0.2997, 0.0273, 0.7738], ["O", 0.7308, 0.4445, 0.8781], ["O", 0.4593, 0.5765, 0.5529], ["O", 0.4072, 0.5182, 0.8086], ["Ca", 0.5446, 0.4918, 0.9156], ["Al", 0.6037, 0.7557, 0.907], ["Ca", 0.5527, 0.0449, 0.7218], ["O", 0.864, 0.3751, 0.4304], ["Ca", 0.7621, 0.2531, 0.5367], ["O", 0.5279, 0.6755, 0.9519], ["Ca", 0.5375, 0.9623, 0.8224], ["O", 0.866, 0.3651, 0.9943], ["O", 0.2872, 0.9157, 0.8833], ["Al", 0.4695, 0.4265, 0.5747], ["O", 0.4563, 0.3519, 0.8727], ["O", 0.5685, 0.3497, 0.5403], ["O", 0.2943, 0.2733, 0.8075], ["O", 0.138, 0.0144, 0.5388], ["O", 0.3825, 0.387, 0.9856], ["O", 0.975, 0.5248, 0.897], ["Ca", 0.9016, 0.6004, 0.6865], ["Al", 0.2259, 0.0805, 0.5821], ["Ca", 0.8651, 0.0298, 0.7415], ["O", 0.5387, 0.438, 0.6237], ["O", 0.5243, 0.6682, 0.8702], ["O", 0.0366, 0.7709, 0.9557], ["O", 0.2367, 0.7142, 0.7458], ["O", 0.3107, 0.1835, 0.915], ["O", 0.7801, 0.805, 0.4709], ["O", 0.1957, 0.2542, 0.6688], ["Al", 0.9536, 0.0796, 0.8545], ["O", 0.9074, 0.3956, 0.7184], ["Al", 0.7256, 0.774, 0.7708], ["O", 0.1143, 0.207, 0.58], ["Ca", 0.0119, 0.715, 0.4681], ["O", 0.2002, 0.4236, 0.7401], ["Ca", 0.9873, 0.3033, 0.6599], ["Al", 0.1175, 0.5938, 0.6307], ["Ca", 0.5071, 0.4453, 0.751], ["Ca", 0.6311, 0.5267, 0.509], ["O", 0.2124, 0.6911, 0.4569], ["O", 0.951, 0.7812, 0.531], ["Al", 0.1222, 0.0287, 0.7744], ["O", 0.6931, 0.2441, 0.468], ["O", 0.1273, 0.6039, 0.6844], ["O", 0.0885, 0.107, 0.8847], ["O", 0.9982, 0.2168, 0.9565], ["Al", 0.3812, 0.6981, 0.5799], ["O", 0.3756, 0.0868, 0.5635], ["O", 0.3544, 0.8523, 0.9798], ["O", 0.1284, 0.1183, 0.4368], ["O", 0.0714, 0.4458, 0.6164], ["Al", 0.2278, 0.0508, 0.9042], ["O", 0.6076, 0.664, 0.7836]]}, "structure_after_r2scan": {"lattice_angstrom": [[10.88, 0.0, 0.0], [0.0, 10.88, 0.0], [0.0, 0.0, 32.259]], "sites_fractional": [["Si", 0.0261, 0.0136, 0.4216], ["Si", 0.2239, 0.2274, 0.423], ["Si", 0.9735, 0.4664, 0.418], ["Si", 0.2701, 0.7628, 0.4187], ["Si", 0.466, 0.9822, 0.4232], ["Si", 0.7577, 0.2687, 0.4226], ["Si", 0.5256, 0.5254, 0.4202], ["Si", 0.727, 0.7425, 0.4272], ["Si", 0.1216, 0.3671, 0.3784], ["Si", 0.3688, 0.1255, 0.3796], ["Si", 0.1283, 0.8748, 0.3779], ["Si", 0.381, 0.6264, 0.3782], ["Si", 0.6249, 0.3773, 0.3785], ["Si", 0.8724, 0.1216, 0.3837], ["Si", 0.6191, 0.8778, 0.3833], ["Si", 0.872, 0.631, 0.3827], ["Si", 0.9942, 0.2438, 0.3372], ["Si", 0.2506, 0.0006, 0.3359], ["Si", 0.9989, 0.7496, 0.3379], ["Si", 0.2498, 0.4982, 0.3381], ["Si", 0.4978, 0.25, 0.3377], ["Si", 0.7489, 0.9988, 0.3395], ["Si", 0.5034, 0.7531, 0.3369], ["Si", 0.7513, 0.5027, 0.3374], ["Si", 0.125, 0.125, 0.2951], ["Si", 0.375, 0.375, 0.2951], ["Si", 0.125, 0.625, 0.2951], ["Si", 0.375, 0.875, 0.2951], ["Si", 0.625, 0.125, 0.2951], ["Si", 0.875, 0.375, 0.2951], ["Si", 0.625, 0.625, 0.2951], ["Si", 0.875, 0.875, 0.2951], ["Si", 0.0, 0.0, 0.2529], ["Si", 0.25, 0.25, 0.2529], ["Si", 0.0, 0.5, 0.2529], ["Si", 0.25, 0.75, 0.2529], ["Si", 0.5, 0.0, 0.2529], ["Si", 0.75, 0.25, 0.2529], ["Si", 0.5, 0.5, 0.2529], ["Si", 0.75, 0.75, 0.2529], ["Si", 0.125, 0.375, 0.2108], ["Si", 0.375, 0.125, 0.2108], ["Si", 0.125, 0.875, 0.2108], ["Si", 0.375, 0.625, 0.2108], ["Si", 0.625, 0.375, 0.2108], ["Si", 0.875, 0.125, 0.2108], ["Si", 0.625, 0.875, 0.2108], ["Si", 0.875, 0.625, 0.2108], ["Si", 0.0, 0.25, 0.1686], ["Si", 0.25, 0.0, 0.1686], ["Si", 0.0, 0.75, 0.1686], ["Si", 0.25, 0.5, 0.1686], ["Si", 0.5, 0.25, 0.1686], ["Si", 0.75, 0.0, 0.1686], ["Si", 0.5, 0.75, 0.1686], ["Si", 0.75, 0.5, 0.1686], ["Si", 0.125, 0.125, 0.1265], ["Si", 0.375, 0.375, 0.1265], ["Si", 0.125, 0.625, 0.1265], ["Si", 0.375, 0.875, 0.1265], ["Si", 0.625, 0.125, 0.1265], ["Si", 0.875, 0.375, 0.1265], ["Si", 0.625, 0.625, 0.1265], ["Si", 0.875, 0.875, 0.1265], ["Si", 0.0022, 0.9998, 0.0861], ["Si", 0.2529, 0.2449, 0.0823], ["Si", 0.0032, 0.5001, 0.0836], ["Si", 0.2546, 0.7442, 0.0843], ["Si", 0.4993, 0.0016, 0.0824], ["Si", 0.7469, 0.2519, 0.0854], ["Si", 0.4957, 0.5061, 0.0841], ["Si", 0.7472, 0.7507, 0.0827], ["Si", 0.1321, 0.3765, 0.0411], ["Si", 0.3789, 0.1219, 0.0359], ["Si", 0.1278, 0.8741, 0.0456], ["Si", 0.3871, 0.6374, 0.0385], ["Si", 0.6239, 0.3806, 0.0438], ["Si", 0.8761, 0.1263, 0.0462], ["Si", 0.6202, 0.876, 0.039], ["Si", 0.8791, 0.6284, 0.0412], ["Si", 0.9813, 0.2648, 0.0045], ["Si", 0.2659, 0.9657, 0.9987], ["Si", 0.9828, 0.7799, 0.002], ["Si", 0.2759, 0.4884, 0.0002], ["Si", 0.4875, 0.2816, 0.9986], ["Si", 0.7679, 0.9922, 0.0031], ["Si", 0.4969, 0.7868, 0.9858], ["Si", 0.7741, 0.4792, 0.0035], ["O", 0.3876, 0.7921, 0.8112], ["O", 0.7552, 0.5539, 0.6341], ["O", 0.9091, 0.0904, 0.6694], ["O", 0.1898, 0.0039, 0.9573], ["O", 0.3243, 0.3609, 0.5863], ["Ca", 0.0415, 0.3515, 0.7783], ["O", 0.2515, 0.6448, 0.6087], ["O", 0.7419, 0.5058, 0.9548], ["O", 0.388, 0.5375, 0.6973], ["O", 0.9663, 0.2528, 0.5127], ["O", 0.1212, 0.1685, 0.7461], ["Ca", 0.474, 0.9668, 0.6143], ["Ca", 0.2901, 0.7759, 0.6696], ["O", 0.3988, 0.8792, 0.7168], ["O", 0.0565, 0.9295, 0.7336], ["Ca", 0.1239, 0.809, 0.574], ["O", 0.3884, 0.2362, 0.728], ["Al", 0.7548, 0.3384, 0.7296], ["Ca", 0.7884, 0.538, 0.8128], ["Ca", 0.2629, 0.497, 0.4851], ["O", 0.7463, 0.0524, 0.9553], ["O", 0.5308, 0.1329, 0.7923], ["O", 0.1599, 0.871, 0.802], ["O", 0.1728, 0.6861, 0.8642], ["Ca", 0.5589, 0.6197, 0.6645], ["Ca", 0.6605, 0.2548, 0.8349], ["Ca", 0.1502, 0.3317, 0.9202], ["Al", 0.813, 0.818, 0.8659], ["O", 0.9845, 0.0689, 0.8022], ["O", 0.2161, 0.9575, 0.6238], ["O", 0.6816, 0.92, 0.7654], ["O", 0.4727, 0.4669, 0.463], ["Al", 0.3385, 0.3953, 0.8386], ["Al", 0.7546, 0.1382, 0.6632], ["O", 0.5625, 0.1087, 0.8872], ["O", 0.3631, 0.8727, 0.4363], ["O", 0.2818, 0.2915, 0.4635], ["Ca", 0.8004, 0.2668, 0.9271], ["O", 0.1237, 0.4412, 0.5349], ["Ca", 0.3696, 0.3531, 0.6569], ["Ca", 0.0258, 0.738, 0.7715], ["Al", 0.4814, 0.6544, 0.8196], ["O", 0.6648, 0.8879, 0.8764], ["O", 0.8375, 0.4687, 0.5279], ["O", 0.7662, 0.6981, 0.9017], ["O", 0.2206, 0.5245, 0.9554], ["O", 0.704, 0.3748, 0.7799], ["O", 0.6318, 0.6259, 0.4402], ["O", 0.9833, 0.9329, 0.4616], ["Al", 0.2266, 0.2631, 0.7217], ["O", 0.6497, 0.4229, 0.6975], ["Al", 0.0198, 0.1195, 0.537], ["Al", 0.3086, 0.8478, 0.7622], ["Ca", 0.484, 0.2478, 0.4825], ["O", 0.0041, 0.5382, 0.8094], ["O", 0.8742, 0.887, 0.9928], ["Al", 0.379, 0.1631, 0.7792], ["O", 0.4671, 0.7575, 0.6229], ["O", 0.7301, 0.1806, 0.7174], ["Al", 0.6889, 0.4085, 0.6436], ["O", 0.833, 0.1745, 0.8678], ["Ca", 0.8632, 0.6224, 0.5769], ["Al", 0.6384, 0.9994, 0.917], ["Ca", 0.1061, 0.0397, 0.6783], ["O", 0.0294, 0.5005, 0.4643], ["O", 0.3241, 0.7951, 0.5465], ["Ca", 0.9859, 0.9927, 0.9406], ["Al", 0.4608, 0.2196, 0.9063], ["Al", 0.2408, 0.5605, 0.721], ["O", 0.4887, 0.0439, 0.4678], ["O", 0.9158, 0.9299, 0.879], ["O", 0.7731, 0.276, 0.6327], ["O", 0.8318, 0.706, 0.7358], ["O", 0.8747, 0.0374, 0.5335], ["Al", 0.1648, 0.3557, 0.5791], ["Al", 0.8823, 0.901, 0.5043], ["Ca", 0.2221, 0.7215, 0.932], ["Al", 0.2452, 0.815, 0.8431], ["O", 0.0027, 0.6854, 0.6179], ["O", 0.5618, 0.882, 0.9448], ["Al", 0.085, 0.5494, 0.857], ["O", 0.623, 0.0489, 0.6537], ["O", 0.1965, 0.4314, 0.8617], ["Ca", 0.3301, 0.9551, 0.5081], ["Al", 0.9816, 0.4125, 0.5103], ["O", 0.8284, 0.7571, 0.8168], ["Al", 0.8229, 0.5451, 0.9079], ["O", 0.5491, 0.2639, 0.9519], ["O", 0.2994, 0.0212, 0.7753], ["O", 0.7323, 0.4417, 0.8776], ["O", 0.4669, 0.5685, 0.5548], ["O", 0.4109, 0.5132, 0.8095], ["Ca", 0.5484, 0.4898, 0.9166], ["Al", 0.6029, 0.753, 0.9088], ["Ca", 0.5537, 0.0355, 0.7223], ["O", 0.8635, 0.3738, 0.432], ["Ca", 0.763, 0.2439, 0.5331], ["O", 0.5301, 0.6711, 0.9541], ["Ca", 0.5403, 0.9547, 0.8224], ["O", 0.869, 0.3637, 0.9952], ["O", 0.2851, 0.9112, 0.8839], ["Al", 0.4719, 0.4153, 0.5742], ["O", 0.4596, 0.3499, 0.8744], ["O", 0.5694, 0.3406, 0.5388], ["O", 0.3049, 0.2703, 0.8082], ["O", 0.1363, 0.004, 0.5389], ["O", 0.382, 0.3843, 0.9872], ["O", 0.9769, 0.5172, 0.8977], ["Ca", 0.9017, 0.5938, 0.6854], ["Al", 0.2231, 0.0675, 0.5827], ["Ca", 0.867, 0.025, 0.7422], ["O", 0.5389, 0.4222, 0.6237], ["O", 0.52, 0.6658, 0.8725], ["O", 0.0411, 0.7688, 0.9568], ["O", 0.2381, 0.7044, 0.7459], ["O", 0.3114, 0.1808, 0.9151], ["O", 0.7795, 0.8022, 0.4704], ["O", 0.196, 0.2389, 0.6692], ["Al", 0.9542, 0.0738, 0.8551], ["O", 0.9061, 0.3879, 0.7185], ["Al", 0.7291, 0.7681, 0.7718], ["O", 0.113, 0.1962, 0.58], ["Ca", 0.01, 0.7125, 0.4666], ["O", 0.1986, 0.4147, 0.7388], ["Ca", 0.9869, 0.2924, 0.6595], ["Al", 0.1195, 0.583, 0.6301], ["Ca", 0.4999, 0.4298, 0.7512], ["Ca", 0.6302, 0.519, 0.5085], ["O", 0.2118, 0.6912, 0.458], ["O", 0.9497, 0.7749, 0.53], ["Al", 0.1227, 0.0208, 0.7751], ["O", 0.6922, 0.2398, 0.4662], ["O", 0.1268, 0.5992, 0.6839], ["O", 0.0881, 0.1016, 0.8856], ["O", 0.0015, 0.2147, 0.9575], ["Al", 0.3848, 0.6891, 0.5805], ["O", 0.3737, 0.0745, 0.5655], ["O", 0.3557, 0.8514, 0.9813], ["O", 0.1284, 0.1158, 0.4376], ["O", 0.0803, 0.4318, 0.6179], ["Al", 0.2284, 0.048, 0.9046], ["O", 0.611, 0.6624, 0.7867]]}, "definitions": "The barrier for holes is the channel's valence edge less the insulator's, and that for electrons is the insulator's conduction edge less the channel's. By our own rule, the glass's valence edge passes over one filled level for every 20 anions, which in oxides usually puts it 0.2 to 0.7 eV under the highest, and with nitrogen can put it further. Its conduction edge passes over up to as many empty levels that are spread over fewer than ten atoms.", "run_times": ["r²SCAN and HSE06 on the channel's crystal in our DFT code (8 atoms): 26 s on 16 vCPUs (Intel Xeon).", "melt, quench and vibrations of the glass with PET-MAD, 6 runs (117 atoms): 2,950 to 3,845 s each on 4 vCPUs (AMD EPYC).", "r²SCAN relaxation of the glass in our DFT code, 6 runs (117 atoms): 93 to 807 s each on 16 vCPUs (AMD EPYC, Intel Xeon).", "levels of the glass in our DFT code, once with HSE06 and twice with dielectric-dependent PBE0, 6 runs (117 atoms): 237 to 385 s each on 16 vCPUs (AMD EPYC, Intel Xeon).", "melt and quench of the insulator on the channel with PET-MAD, 10 runs (230 atoms): 615 to 1,868 s each on 16 vCPUs (AMD EPYC, Intel Xeon).", "r²SCAN relaxation of the stack in our DFT code, 10 runs (230 atoms): 117 to 334 s each on 16 vCPUs (AMD EPYC, Intel Xeon)."]}